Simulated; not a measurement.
{"subject": "Diffusion of one Pd adatom on Cu(111)", "series": ["Adatoms on Cu(111), in which the adatom changes", "Pd adatoms on metals' close-packed faces, in which the substrate's metal changes"], "substrate": "The cell has Cu₆₄ and one adatom, in 10.07 × 10.07 Å at 60°, and is 21.7 Å high. It was cut from the fcc crystal (a = 3.561 Å in r²SCAN+rVV10), with close-packed rows along x, and its lowest 32 atoms are held. The clean slab was relaxed in each semilocal method, also from one random shake, which found nothing lower by over 0.02 eV. No other reconstruction was tried, whatever the real face does.", "method": {"r²SCAN+rVV10": "Plane-wave PAW in the DFT code, with a cutoff of 450 eV (the middle of a smooth one), 3 × 3 k-points centred on Γ, Gaussian smearing of 0.15 eV extrapolated to zero, and a dipole correction. Sites and saddles were run without spin, unless a test of each found a lower magnetic state. Each site and saddle is converged to 0.03 eV/Å on DFT's own forces, and each saddle's DFT curvature along its path is negative or nearly zero, unless a doubt says otherwise. Forces had an SCF tolerance of 1e-6 eV an atom, which is looser than the default. Each energy had the default, and the program's search for lower electronic states.", "PBEsol": "Converged in the same way at its own lattice constant (+0.1%), with a cutoff of 420 eV. Its points began at r²SCAN+rVV10's, and it had no search of its own for other sites or paths.", "RPBE": "Converged in the same way at its own lattice constant (+3.2%), with a cutoff of 420 eV. Its points began at r²SCAN+rVV10's, and it had no search of its own for other sites or paths.", "search": "The learned potential PET-MAD-S v1.6.0, corrected to this case's 9 r²SCAN+rVV10 points, proposed the structures. From 6 unlike places it found 2 sites and traced 2 paths between sites, and 4 exchanges with one surface atom, of which DFT followed the lowest if it came within about 0.6 eV of the hops. Every energy here is DFT's, but which sites a saddle joins, and the stability of each point in other directions, rest on that corrected potential. An exchange that DFT didn't follow can still end far below the adatom's lowest site.", "left_out": "The energies have no zero-point or thermal part, and no spin–orbit coupling. The cell is neutral, and the surface has no defects but those named."}, "known_errors": ["Against 87 measured barriers on flat faces, mostly of metals, r²SCAN+rVV10's median error is 26% (0.08 eV), more often too high than too low, which misses our mark of 20%. Between cases that share an adatom or a substrate and differ by over 0.1 eV, it has the right order in 169 of 186 pairs, with a mean error of 47% of the mean difference. The measurements have errors too, and those of different laboratories sometimes differ severalfold. On the 67 that all three have, the median errors are 25% in r²SCAN+rVV10, 26% in PBEsol and 19% in RPBE.", "Against 26 measured adsorption energies of metal atoms, nearly all on metals, r²SCAN+rVV10's median error is 26% (0.53 eV; always guessing the measured median gives 15%), and it binds too strongly in 21. That misses our mark of 10%.", "A harder search from other starts, begun on another potential, was made for 24 random cases of this sort. It changed none of 31 barriers by over 0.03 eV, and 2 more had a value in only one of the searches. Rearranged structures are only met by chance, and it met one over 0.1 eV below the usual search's lowest in 1 of those cases. In one its lowest site was 1.6 eV (20%) higher.", "In 15 random cases on flat metals, two more layers with a finer k-mesh and more vacuum changed barriers by a mean of 0.01 eV (2% of their mean size) and at most 0.03 eV, and adsorption energies by a mean of 0.04 eV (1% or less of their mean size) and at most 0.14 eV. In 1 case the larger cell gave no barrier. In one more the two cells' lowest sites were unlike structures, 2.8 eV apart.", "In 11 random cases on flat metals, a wider cell changed barriers by a mean of 0.01 eV (3% of their mean size) and at most 0.07 eV, and adsorption energies by a mean of 0.04 eV (1% of their mean size) and at most 0.11 eV. In one more the two cells' lowest sites were unlike structures, 1.1 eV apart."], "meanings": "An adsorption energy is from the clean slab and the free atom, and is negative where the atom binds. A barrier for hopping is the highest saddle on the lowest route that was found from the adatom's lowest site to a copy of it, less that site's energy. A structure counts as rearranged, and not as a site, if an atom of the slab has left its place, or if the adatom lies over 2 Å below where it would touch the slab from above (by covalent radii).", "energies_eV": {"barrier for hopping, in the easiest direction": {"r²SCAN+rVV10": 0.045, "PBEsol": 0.044, "RPBE": 0.039}, "adsorption energy": {"r²SCAN+rVV10": -3.548, "PBEsol": -3.473, "RPBE": -2.519}}, "agreement_between_methods": ["The barrier for hopping spans 0.006 eV among these 3 methods, or 14% of their mean size.", "The adsorption energy spans 1.029 eV among these 3 methods, or 32% of their mean size.", "They agree on the sign of each energy that more than one of them gives."], "rates_per_second": {"about": "At 25, 100, 250 and 400 °C, for crossing one copy of that saddle from the site that its barrier counts from, by transition-state theory with no tunnelling or recrossing. Every method takes r²SCAN+rVV10's prefactors, which treat the adatom alone, on a held slab, as a quantum harmonic oscillator. The prefactors haven't been checked against measurements, and an error of 0.1 eV in a barrier changes a rate 49-fold at 25 °C and 5.6-fold at 400 °C.", "hopping, in the easiest direction": {"prefactor": "1.8e12, 1.8e12, 1.8e12, 1.8e12 (from vibrations of 2.3, 2.3 and 5.1 THz at the site, and 2.9 and 5.1 THz across the saddle)", "note": "The barrier is under 3 kT from 25 °C in r²SCAN+rVV10, PBEsol and RPBE. The motion is then no longer by separate hops, and the rate is only a scale.", "r²SCAN+rVV10": "3.2e11, 4.5e11, 6.8e11, 8.5e11", "PBEsol": "3.3e11, 4.7e11, 6.9e11, 8.6e11", "RPBE": "4.0e11, 5.5e11, 7.7e11, 9.4e11", "fastest_over_slowest": "1.3, 1.2, 1.1, 1.1"}}, "routes_in_r²SCAN+rVV10": {"barrier for hopping, in the easiest direction": "Routes of this height span the whole plane. On the corrected potential one of them has 2 moves, of 1.5 and 1.5 Å, and advances by (2.5, 0.0) Å."}, "sites_and_saddles_in_r²SCAN+rVV10": {"lowest site": {"place": "an fcc hollow (above no atom of the second layer)", "nearest_neighbours_A": "3 Cu at 2.43", "height_over_the_clean_slab's_outermost_atom_A": 1.89, "most_displaced_atom_of_the_slab": "Cu, by 0.06 Å", "adatom's_Bader_charge_e": -0.2, "adatom's_Hirshfeld_moment_muB": 0.0, "change_in_the_work_function_eV": -0.27, "atoms_around_the_adatom_A": "Pd 0.00 0.00 0.00; Cu 0.00 1.51 -1.91; Cu 1.31 -0.76 -1.91; Cu -1.31 -0.76 -1.91; Cu -2.50 1.44 -1.85; Cu 2.50 1.44 -1.85; Cu 0.00 -2.89 -1.85; Cu -1.26 0.73 -3.93; Cu 1.26 0.73 -3.93; Cu 0.00 -1.46 -3.93"}, "saddle of the hop": {"energy_over_the_lowest_site_eV": 0.045, "place": "0.2 Å from a bridge", "nearest_neighbours_A": "2 Cu at 2.39, 1 Cu at 2.61", "height_over_the_clean_slab's_outermost_atom_A": 1.88, "most_displaced_atom_of_the_slab": "Cu, by 0.12 Å", "adatom's_Bader_charge_e": -0.2, "adatom's_Hirshfeld_moment_muB": 0.0, "change_in_the_work_function_eV": -0.26, "adatom's_rough_share_of_the_motion_along_the_path": 0.89, "atoms_around_the_adatom_A": "Pd 0.00 0.00 0.00; Cu -0.89 1.05 -1.96; Cu 0.47 -1.30 -1.96; Cu 1.64 0.95 -1.79; Cu -2.03 -1.17 -1.78; Cu 0.42 3.16 -1.86; Cu 2.95 -1.22 -1.86; Cu 0.42 0.24 -3.93; Cu -3.37 0.98 -1.87; Cu -0.84 -3.40 -1.87"}, "other site 1": {"energy_over_the_lowest_site_eV": 0.032, "place": "an hcp hollow (above an atom of the second layer)", "nearest_neighbours_A": "3 Cu at 2.44", "height_over_the_clean_slab's_outermost_atom_A": 1.91, "most_displaced_atom_of_the_slab": "Cu, by 0.05 Å", "adatom's_Bader_charge_e": -0.2, "adatom's_Hirshfeld_moment_muB": 0.0, "change_in_the_work_function_eV": -0.27, "atoms_around_the_adatom_A": "Pd 0.00 0.00 0.00; Cu 1.30 0.75 -1.92; Cu 0.00 -1.50 -1.92; Cu -1.30 0.75 -1.92; Cu -2.51 -1.45 -1.87; Cu 0.00 2.90 -1.87; Cu 2.51 -1.45 -1.87; Cu 0.00 0.00 -3.95"}}, "clean_surface": {"work_function_eV": {"r²SCAN+rVV10": 4.93, "PBEsol": 4.93, "RPBE": 4.6}, "top_layer's_d_band_centre_from_the_Fermi_level_eV": {"r²SCAN+rVV10": {"Cu": -2.63}}}, "free_atom": {"moment_muB": {"r²SCAN+rVV10": 0.0, "PBEsol": 0.0, "RPBE": 0.0}}, "run_times": ["r²SCAN+rVV10 relaxation of a bulk metal in the DFT code (1 atoms): 8 s on 8 vCPUs (AMD EPYC).", "r²SCAN+rVV10 relaxation of a clean slab (64 atoms): 268 s on 16 vCPUs (AMD EPYC).", "search for sites and paths on the learned potential PET-MAD-S v1.6.0 (65 atoms): 201 s on 8 vCPUs (AMD EPYC).", "r²SCAN+rVV10 single points that steer the search in the DFT code, 3 runs (65 atoms): 50 to 110 s each on 16 vCPUs (AMD EPYC).", "search for sites and paths on the learned potential PET-MAD-S v1.6.0, corrected to the DFT points so far, 2 runs (65 atoms): 270 to 281 s each on 8 vCPUs (AMD EPYC, Intel Xeon).", "r²SCAN+rVV10 points that settle a minimum, and its search for lower states, in the DFT code, 2 runs (65 atoms): 437 to 984 s each on 16 vCPUs (Intel Xeon).", "r²SCAN+rVV10 points that settle a saddle, and its search for lower states, in the DFT code (65 atoms): 553 s on 16 vCPUs (Intel Xeon).", "r²SCAN+rVV10 single point of a clean slab, with the search for lower states, in the DFT code (64 atoms): 239 s on 16 vCPUs (AMD EPYC).", "r²SCAN+rVV10 states of a free atom in the DFT code (1 atoms): 108 s on 8 vCPUs (AMD EPYC).", "r²SCAN+rVV10 single points for the adatom's vibrations in the DFT code, 2 runs (65 atoms): 294 to 620 s each on 16 vCPUs (AMD EPYC, Intel Xeon).", "PBEsol relaxation of a bulk metal in the DFT code (1 atoms): 7 s on 8 vCPUs (AMD EPYC).", "PBEsol relaxation of a clean slab, 2 runs (64 atoms): 11 to 136 s each on 16 vCPUs (AMD EPYC).", "PBEsol single point of a clean slab, with the search for lower states, in the DFT code (64 atoms): 141 s on 16 vCPUs (AMD EPYC).", "PBEsol states of a free atom in the DFT code (1 atoms): 14 s on 8 vCPUs (AMD EPYC).", "PBEsol points that settle a minimum, and its search for lower states, in the DFT code, 2 runs (65 atoms): 175 to 315 s each on 16 vCPUs (Intel Xeon).", "PBEsol points that settle a saddle, and its search for lower states, in the DFT code (65 atoms): 357 s on 16 vCPUs (AMD EPYC).", "RPBE relaxation of a bulk metal in the DFT code (1 atoms): 6 s on 8 vCPUs (AMD EPYC).", "RPBE relaxation of a clean slab, 2 runs (64 atoms): 14 to 157 s each on 16 vCPUs (AMD EPYC).", "RPBE single point of a clean slab, with the search for lower states, in the DFT code (64 atoms): 157 s on 16 vCPUs (AMD EPYC).", "RPBE states of a free atom in the DFT code (1 atoms): 18 s on 8 vCPUs (AMD EPYC).", "RPBE points that settle a minimum, and its search for lower states, in the DFT code, 2 runs (65 atoms): 191 to 367 s each on 16 vCPUs (AMD EPYC, Intel Xeon).", "RPBE points that settle a saddle, and its search for lower states, in the DFT code (65 atoms): 183 s on 16 vCPUs (AMD EPYC)."]}